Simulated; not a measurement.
{"formula": "Al1.25Co0.75O3", "space_group": "R-3c", "property": "random alloy", "of": {"alloy": "(Al1-xCox)2O3", "x": 0.375}, "method": {"name": "r²SCAN on a special quasirandom cell of 120 atoms, at 0 K and without the entropy of mixing; the gap is HSE06's without spin–orbit coupling, self-consistent on one k-point, plus what a dense mesh adds in the end members, and with degenerate band edges averaged", "program": "The DFT code, and icet 4.0 for the arrangement", "known_error": "In our tests on eight compounds of Cr, Fe, Co or Ni without moments, HSE06's gap was always wider than the measured one, by 0.5 to 2.3 eV, about as much as it lay above plain r²SCAN's."}, "notes": ["The distances are means over each shared site's 6 nearest atoms."], "caution": "Some of these results are doubtful; see the notes after them.", "values": {"band_gap_eV": 4.11, "band_gap_with_spin_orbit_eV": 4.1, "gap_type": null, "bowing_at_this_x_eV": null, "end_members_gaps_in_this_structure_eV": {"Al2O3": 8.1, "Co2O3": 3.75}, "mixing_energy_meV_per_atom": 22.1, "interaction_parameter_eV_per_shared_site": 0.236, "formation_energy_eV_per_atom": -2.542, "density_g_per_cm3": 4.92, "volume_Å3_per_atom": 8.49, "volume_above_vegards_law_percent": 0.3, "mean_nearest_neighbour_distances_Å": {"Al–O": 1.91, "Co–O": 1.91}}, "structure": {"cell": {"a": 4.761, "c": 12.984}, "sites": [[{"Al": 0.625, "Co": 0.375}, "12c", 0, 0, 0.1505], ["O", "18e", 0.3053, 0, 0.25]], "relaxed_in": "r²SCAN", "starting_structure": "one between the relaxed Al2O3 and Co2O3, both begun in the structure of Al2O3, which is a measured one from the Crystallography Open Database"}, "ground_state": {"method": "r²SCAN", "program": "dft", "energy_above_hull_meV_per_atom": 22}, "notes_on_the_results": {"notes": ["The valence top has only 19% of its weight at Γ and the conduction bottom has only 23% of its weight at Γ, unlike an end member's, so the gap counts as neither direct nor indirect. It may be narrower in a larger cell.", "The bowing has no value, since a band edge is unlike the end members'. Taken as they stand, the gaps would give 10.34 eV.", "That figure is of the gap at Γ, which is 8.10 eV in Al2O3 and 3.91 in Co2O3.", "The structure is the supercell's average, in Al2O3's symmetry, and the atoms lie up to 0.07 Å from its sites. A learned potential took the relaxation's first steps, and DFT finished it.", "The formation energy is relative to ferromagnetic fcc Co (lower in r²SCAN than its usual form), fcc Al and O₂ molecules."]}, "run_times": {"this_property": ["r²SCAN single point, 3 runs (10 atoms): from 3 s (100 k-points, spin-polarised) to 6 s (448 k-points) on 4 vCPUs, summing to 14 s.", "r²SCAN relaxation (10 atoms, 100 k-points, 5 steps): 5 s on 4 vCPUs (Intel Xeon 6975P-C).", "r²SCAN single point with band energies, 2 runs (10 atoms, 100 k-points): 2 s (bands at 3 k-points) and 6 s (bands at 101 k-points) on 4 vCPUs (Intel Xeon 6975P-C).", "The learned potential PET-OMat, first guess at the structure, which DFT may not use (10 atoms): 12 s on 4 vCPUs (AMD EPYC).", "r²SCAN single point, 8 runs (10 atoms): from 5 s (4×4×4 k-mesh, light settings) to 17 s (6×6×6 k-mesh, spin-polarised, light settings) on 4 vCPUs (AMD EPYC), summing to 82 s.", "r²SCAN single point (20 atoms, 108 k-points, spin-polarised, light settings): 9 s on 16 vCPUs (AMD EPYC).", "r²SCAN relaxation (10 atoms, 5×5×5 k-mesh, 6 steps): 10 s on 4 vCPUs (AMD EPYC).", "r²SCAN relaxation (120 atoms, 2×2×2 k-mesh, 4 steps): 34 s on 16 vCPUs (AMD EPYC).", "r²SCAN single point with band energies, 4 runs (10 atoms): from 4 s (12 k-points, bands at 3 k-points) to 10 s (5×5×5 k-mesh, bands at 101 k-points) on 4 vCPUs (AMD EPYC), summing to 25 s.", "r²SCAN single point with band energies (120 atoms, 1 k-point, bands at 7 k-points): 23 s on 16 vCPUs (AMD EPYC).", "The learned potential PET-MAD, relaxations of the shaken end members, with the choice of their supercell (120 atoms): 60 s on 4 vCPUs (AMD EPYC).", "HSE06 single point with band energies, 4 runs (10 atoms, bands at 3 k-points): from 8 s (4×4×4 k-mesh) to 26 s (6×6×6 k-mesh) on 16 vCPUs (AMD EPYC), summing to 58 s.", "icet and the learned potential PET-MAD, search for a special quasirandom structure, and its relaxation to start DFT from (120 atoms): 85 s on 4 vCPUs (AMD EPYC).", "r²SCAN+SOC single point with band energies, 2 runs (10 atoms, 12 k-points, bands at 3 k-points): 6 to 9 s each on 4 vCPUs (AMD EPYC).", "HSE06 single point with unfolded bands (120 atoms, 1 k-point, bands at 3 k-points): 18 min on 16 vCPUs (AMD EPYC).", "Together these used 5.7 vCPU-hours.", "Its runs, timed or not, include those on its pure end members."]}}